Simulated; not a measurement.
{"formula": "Cu2MgSiS4", "space_group": "Pmn2_1", "property": "point defect", "of": {"defect": "F on S's site", "site": ["S", "2a", 0, 0.3587, 0.889]}, "method": {"name": "r²SCAN supercell at one k-point, searched from several starting structures in PBEsol, corrected for its size, and set against HSE06's band edges", "program": "VASP 6.6.1, with our DFT code for the band edges and the permittivity, and pydefect 0.10.1 for the correction", "known_error": "Twenty donors' levels were 0.15 eV from measured ones on average, but the seven deeper than 0.1 eV were 0.4 off and the worst 1.4; formation energies were 0.5 eV off for Schottky and Frenkel pairs, nearly all in halides, and a like calculation of neutral oxygen vacancies was 0.8 eV off."}, "notes": ["F₂ is taken as no richer than at 1000 K and 1 bar, and all else is at 0 K.", "The remaining notes are on the crystal's structure and ground state.", "r²SCAN puts Cu's and Ag's filled d levels too high, so such a compound's gap is typically 0.6 to 1.1 eV too narrow, and can close."], "caution": "Some of these results are doubtful; see the notes after them.", "structure": {"cell": {"a": 7.543, "b": 6.406, "c": 6.17}, "sites": [["Cu", "4b", 0.2479, 0.1766, 0], ["Mg", "2a", 0, 0.3439, 0.4897], ["Si", "2a", 0, 0.678, 0.9919], ["S", "2a", 0, 0.3587, 0.889], ["S", "2a", 0, 0.6953, 0.3389], ["S", "4b", 0.2284, 0.8379, 0.8691]], "relaxed_in": "r²SCAN", "starting_structure": "a measured one from the Crystallography Open Database"}, "values": {"host_band_gap_eV": 3.06, "stable_charges": [1, -1], "transition_levels": [{"charges": "+1/-1", "above_valence_band_eV": 1.72, "below_conduction_band_eV": 1.35}], "formation_energy_with_fermi_level_at_valence_band_top_eV": {"+1": 0.82, "0": 3.0, "-1": 4.25}, "formation_energy_with_fermi_level_in_mid_gap_eV": 2.35, "growth_for_these_energies": {"favours_the_defect": "most", "chemical_potentials_from_elements_at_0_K_eV": {"F": -4.5, "S": -0.87}, "in_equilibrium_with": ["elemental Cu", "solid Mg₂SiS₄ from the Materials Project", "solid MgF₂ from the Materials Project", "solid Cu₅Si₂S₇ (structure by analogy)"]}, "capture_of_a_carrier": {"charge_before": 0, "captures": "electron", "zero_phonon_line_eV": 1.82, "relaxation_energy_eV": 1.64, "mean_phonon_energy_meV": null, "huang_rhys_factor": null, "classical_barrier_to_nonradiative_capture_eV": null, "emission_peak_if_radiative_eV": null, "emission_width_at_300_K_eV": null}}, "ground_state": {"method": "r²SCAN", "program": "our DFT code", "energy_above_hull_meV_per_atom": 2, "magnetic_order": "none"}, "notes_on_the_results": {"notes": ["Charges from +1 to −1 were calculated, in a supercell of 64 atoms whose images lie 11.7 Å apart. There, at one mean-value k-point, away from Γ, VASP relaxed eleven defect structures with PBEsol, and then, with r²SCAN, the best at each charge that the defect held. A relaxation stops, often at its first step in the second functional, once it is predicted to gain under 4 meV more in the first or 8 meV in the second, and that gain is counted. One that runs out of steps may have up to 50 meV left. The size correction (after Kumagai and Oba) uses a static permittivity of 7.8 to 8.3 by axis. Of three sites it is on the one that is lowest at a charge of +1, by 0.09 and 0.10 eV in PBEsol. Its other charges were started only there, and on another site its levels may differ.", "Aligned by the mean electrostatic potential, HSE06's valence-band top lies 0.77 eV below r²SCAN's, and its conduction-band bottom 0.07 eV above r²SCAN's, whose gap is 2.23 eV with the supercell's settings. Unless it is said below, a deep level stays put while those edges move, so its depth changes by that edge's shift.", "The level (+1/−1) takes more than one electron at once (negative U), and there the charge 0 lies 0.47 eV higher.", "At a charge of +1, it has 1 Si at 1.72 Å and 1 Mg at 2.09 Å, where S had 1 Si at 2.14 Å, 2 Cu at 2.31 Å and 1 Mg at 2.47 Å (of which 2 Cu are now 3.47 to 3.50 Å away), and lies 0.8 Å off the site. At a charge of −1, it has 1 Mg at 1.84 Å and 2 Cu at 2.22 to 2.36 Å, where S had 1 Si at 2.14 Å, 2 Cu at 2.31 Å and 1 Mg at 2.47 Å (of which 1 Si is now 3.04 Å away), and lies 1.0 Å off the site, and one Cu atom has moved 1.1 Å off its site.", "These energies put the crystal 2 meV per atom above its competing phases of other formulas, which is within the functional's error, so it is taken as level with them, which narrows the chemical potentials' range or fixes them.", "At a charge of 0 the defect can capture an electron from the conduction-band bottom, which frees 1.82 eV. The atoms then rearrange, by 15.0 amu^½ Å in mass-weighted distance, and give 1.64 eV to phonons, so the emission peaks at 0.18 eV. Of that relaxation, 0.07 eV is the correction for the cell's size, mostly for the ions' polarisation beyond it. The motion and its forces are only those within the cell. An atom moves by 1.5 Å or more, so that distance is too long if a like site lies nearer. By the forces that set off that motion, the phonons' mean energy is 24 meV, and so the Huang–Rhys factor is 69. That makes the band 0.47 eV wide at half its height in the cold, and 0.71 eV at 300 K. The two states' parabolas cross 0.00 eV up, which is the classical barrier to capture without light. Any error in HSE06's gap passes into these energies. This capture is at the level (0/−1), 1.25 eV above the valence-band top and 1.82 eV below the conduction-band bottom. That isn't among the levels above, since the state at a charge of 0 misses being stable by 0.47 eV where it comes nearest. In that state, with one unpaired electron and 60% of the atoms' spin on one Si and one S, it has 1 Mg at 1.89 Å and 1 Si at 1.89 Å, where S had 1 Si at 2.14 Å, 2 Cu at 2.31 Å and 1 Mg at 2.47 Å (of which 2 Cu are now 3.45 Å away), and lies 0.9 Å off the site. One pair of parabolas doesn't describe so long a move, so the phonons' energy, the Huang–Rhys factor and the barrier can't be trusted. By these energies so much of what the capture frees goes to phonons that it would hardly give light, so its peak and width are only for information. In our tests in GaN, this method's emission peaks were 0.15 to 0.9 eV too low.", "Only the nearest neighbours are listed, so longer bonds may be left out. HSE06 often makes so wide a gap too narrow, by a few tenths of an eV or, in the widest, by over 2 eV, so levels may lie further from one edge or both than is given, and one just inside the true gap may be missed. The edges' error also passes into the formation energies of charged states, and of those with a shallow or localised carrier."]}, "run_times": {"this_property": ["Our DFT code, r²SCAN single point (16 atoms, 36 k-points): 9 s on 4 vCPUs (AMD EPYC).", "Our DFT code, HSE06 single point with band energies (16 atoms, 36 k-points, bands at 3 k-points): 84 s on 16 vCPUs (AMD EPYC).", "Our DFT code, r²SCAN single point with band energies (16 atoms, 64 k-points, bands at 4 k-points): 11 s on 4 vCPUs (AMD EPYC).", "Our DFT code, r²SCAN DFPT Γ-point phonons, permittivity and Born charges with their ground state (16 atoms, 54 k-points, further k-points of its own for the field's response): 63 s on 16 vCPUs (AMD EPYC).", "pydefect, finite-size charge corrections, 12 runs: 2 to 4 s each on 4 vCPUs (AMD EPYC), summing to 33 s.", "Its runs, timed or not, include those on the perfect crystal, and any on an element, but not those behind its hull of competing phases."]}}